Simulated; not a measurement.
{"formula": "ScTaSbO6", "space_group": "P4_2nm", "property": "plasma frequency and Fermi velocity", "method": {"name": "r²SCAN", "program": "The DFT code and BoltzTraP2 26.3.1", "known_error": "In our tests on 28 metals, its plasma frequencies missed the measured ones by 13% in the median and were mostly too high, most of all in the magnets Fe and FeSn, at 1.7 and 2.6 times the measured."}, "notes": ["BoltzTraP2 interpolated the bands from 243 irreducible k-points. The sums over the Fermi surface are at 300 K, without spin–orbit coupling. The plasma frequency is Drude's, unscreened. All electrons are taken to have one mean free path λ, which isn't calculated. Correlations that make electrons heavier are left out."], "caution": "The crystal's structure or ground state is in some doubt; see the notes after the results.", "values": {"plasma_frequency_eV": 1.75, "rms_fermi_velocity_1e5_m_per_s": 3.07, "resistivity_times_mean_free_path_1e-16_ohm_m2": 50.1, "lowest_plasma_frequency_eV": 1.74, "highest_plasma_frequency_eV": 1.77, "resistivity_times_mean_free_path_along_best_axis_1e-16_ohm_m2": 49.3, "resistivity_times_mean_free_path_along_worst_axis_1e-16_ohm_m2": 50.5}, "structure": {"cell": {"a": 4.777, "c": 9.59}, "sites": [["Sc", "2a", 0, 0, 0], ["Ta", "2a", 0, 0, 0.3326], ["Sb", "2a", 0, 0, 0.6673], ["O", "4c", 0.193, 0.193, 0.1708], ["O", "4c", 0.1906, 0.1906, 0.4894], ["O", "4c", 0.2031, 0.2031, 0.8297]], "relaxed_in": "r²SCAN", "starting_structure": "a calculated one from the Alexandria database"}, "ground_state": {"method": "r²SCAN", "program": "dft", "energy_above_hull_meV_per_atom": 125, "magnetic_order": "none"}, "notes_on_the_results": {"notes": ["The plasma frequency is 1.74 eV in the ab plane and 1.77 along c, with a root mean square of 1.75. On their own k-mesh, these sums have 0.15 states per eV and atom at the Fermi level.", "The resistivity times λ is 50.5 × 10⁻¹⁶ Ω m² in the ab plane and 49.3 along c, with a harmonic mean of 50.1.", "The remaining notes are on the crystal's structure and ground state.", "By the formula's charges, its Sb has a partly filled s shell, so in the real crystal those ions may split into two valences and open a gap. In our tests BaBiO₃, SrBiO₃ and BiO₂ were metals with one Bi site, but had gaps in lower forms with two."]}, "run_times": {"this_property": ["r²SCAN single point with band energies, 5 runs (18 atoms, 192 k-points): from 11 s (bands at 50 k-points) to 36 s (bands at 320 k-points) on 16 vCPUs (AMD EPYC), summing to 2.0 min.", "BoltzTraP2, band interpolation and Boltzmann transport, 3 runs (18 atoms, 2 bands): from 2 s (50 irreducible k-points) to 2 s (243 irreducible k-points) on 4 vCPUs (Intel Xeon), summing to 6 s.", "Together these used 32 vCPU-minutes."]}}